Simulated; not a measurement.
{"formula": "CdGaAsS", "space_group": "R3m", "property": "point defect", "of": {"defect": "S vacancy"}, "method": {"name": "HSE06 supercell at one k-point, with the atoms held where r²SCAN left them after a search in PBEsol, and corrected for its size", "program": "VASP 6.6.1, with our DFT code for the band gap and the permittivities, and pydefect 0.10.1 for the correction", "known_error": "Seven anion vacancies' levels were 0.5 eV from measured ones on average."}, "notes": ["Charges from +2 to −4 were calculated, in a supercell of 48 atoms whose images lie 10.8 Å apart. There, at one mean-value k-point, away from Γ, VASP relaxed 20 defect structures with PBEsol, and then, with r²SCAN, the best at each charge that the defect held. A relaxation stops, often at its first step in the second functional, once it is predicted to gain under 4 meV more in the first or 8 meV in the second, and that gain is counted. One that runs out of steps may have up to 50 meV left. The size correction (after Kumagai and Oba) uses a static permittivity of 11.3 to 11.7 by axis."], "caution": "Some of these results are doubtful; see the notes after them.", "structure": {"cell": {"a": 4.05, "c": 20.212}, "sites": [["Cd", "3a", 0, 0, 0], ["Ga", "3a", 0, 0, 0.4996], ["As", "3a", 0, 0, 0.8709], ["S", "3a", 0, 0, 0.3844]], "relaxed_in": "r²SCAN", "starting_structure": "a calculated one, made by putting other elements into a structure from the Materials Project or the Crystallography Open Database and relaxing it with the learned potential PET-OMat"}, "values": {"host_band_gap_eV": 1.39, "stable_charges": [2, 0], "transition_levels": [{"charges": "+2/0", "above_valence_band_eV": 0.48, "below_conduction_band_eV": 0.91}]}, "ground_state": {"method": "r²SCAN", "program": "our DFT code", "energy_above_hull_meV_per_atom": 12, "magnetic_order": "none"}, "notes_on_the_results": {"notes": ["VASP then ran HSE06 on four of the defect's structures and on the perfect cell, with the atoms held. Those are the states that were stable in r²SCAN or might become so, and the hybrid hasn't tested any other charge. The valence-band top is the perfect cell's highest level, moved by r²SCAN's step from its k-point to the true top, and the gap of 1.4 eV is HSE06's by our DFT code.", "As the Fermi level rises through the gap, the defect's charge goes from +2 to 0. (+2/0) lies 0.48 eV above the valence-band top and 0.91 eV below the conduction-band bottom. It takes more than one electron at once (negative U), and there the charge +1 lies 0.39 eV higher. No negative state was found to be stable in the gap (though the crossing (0/−1) lies only 0.47 eV inside the conduction band).", "Counting from the valence-band top, the study from r²SCAN's energies, in the same gap, has (+2/0) at 0.31 eV.", "At a charge of +2, its nearest Ga (at first 2.33 Å away) moves about 0.5 Å outwards, and its 3 nearest Cd (at first 2.56 Å away) move about 0.45 Å outwards. At a charge of 0, its nearest Ga (at first 2.33 Å away) moves about 0.15 Å outwards, and its 3 nearest Cd (at first 2.56 Å away) move about 0.55 Å inwards.", "Not every starting structure settled in the search for a distortion that traps an electron at a charge of +2, so a lower state at a charge of +1 may have been missed.", "The remaining notes are on the crystal's structure and ground state.", "At its size, the gap in r²SCAN is typically 20 to 40% too narrow, by our tests, and can be under half the real one."]}, "run_times": {"this_property": ["Our DFT code, r²SCAN single point (4 atoms, 108 k-points): 4 s on 4 vCPUs (AMD EPYC 9R45).", "Our DFT code, HSE06 single point with band energies (4 atoms, 196 k-points, bands at 2 k-points): 58 s on 16 vCPUs (Intel Xeon).", "Our DFT code, r²SCAN single point with band energies (4 atoms, 196 k-points, bands at 4 k-points): 4 s on 4 vCPUs (AMD EPYC).", "Our DFT code, r²SCAN DFPT Γ-point phonons, permittivity and Born charges with their ground state (4 atoms, 256 k-points, further k-points of its own for the field's response): 25 s on 16 vCPUs (AMD EPYC).", "pydefect, finite-size charge corrections, 29 runs: 1 to 2 s each on 4 vCPUs (AMD EPYC), summing to 36 s.", "Its runs, timed or not, include those on the perfect crystal, and the semilocal search for the defect's structures."]}}